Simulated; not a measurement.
{"formula": "KNaSi2O5", "space_group": "P2_1/c", "property": "relaxed structure and formation energy", "method": {"name": "r²SCAN", "program": "dft", "known_error": "On oxides and halides in our tests, it missed measured formation enthalpies by 0.07 eV per atom and volumes by 1% on average. Its competing phases and elements may have used any of our builds. Put on one zero, their energies agreed within 0.13 meV per atom in nine of ten, but about one magnetic run in fifty ended in another state."}, "notes": ["A learned potential took the relaxation's first steps, and DFT finished it. No distortion of lower symmetry was looked for, except any that an order of spins or orbitals brings, so the crystal may be unstable against one.", "The hull is built from a list of measured and predicted phases of these elements, in the same method. Most of those were relaxed by a learned potential and then loosely by DFT, which in a few left the potential's cell as it was.", "A label such as Si1 counts that element's sites, in the structure's order.", "The formation energy is relative to bcc K, bcc Na, diamond Si and O₂ molecules.", "The relaxed crystal is itself among the listed phases, one from the Materials Project.", "The gap in r²SCAN is typically 20 to 30% too narrow, by our tests."], "values": {"formation_energy_eV_per_atom": -2.742, "energy_above_hull_meV_per_atom": 0, "cohesive_energy_eV_per_atom": 5.57, "band_gap_eV": 5.36, "gap_is_direct": true, "least_direct_gap_eV": 5.36, "density_g_per_cm3": 2.7, "volume_Å3_per_atom": 13.54, "magnetic_order": "none", "dimensions_of_bonding": 3, "is_polar": false, "nearest_neighbours_Å": {"Si–O": 1.56, "Na–O": 2.25, "K–O": 2.76}, "neighbours": {"K": "11 O at 2.76 to 3.57 Å, 2 Na at 3.28 and 3.38 Å and 3 Si (1 at 3.39, 1 at 3.40 and 1 at 3.47 Å) [1 more O at 3.79 Å]", "Na": "6 O at 2.25 to 2.60 Å", "Si1 and Si2": "4 O at 1.56 to 1.66 Å [SiO₄ tetrahedron, angles 104 to 116°]", "O1": "2 Si at 1.65 Å (137° apart) and 1 Na at 2.39 Å", "O2": "1 Si at 1.56 Å, 1 Na at 2.25 Å and 4 K (2 at 2.76 to 2.92 and 2 at 3.32 to 3.57 Å)", "O3": "1 Si at 1.57 Å, 3 Na (1 at 2.35, 1 at 2.42 and 1 at 2.59 Å) and 2 K at 2.77 and 3.43 Å", "O4": "2 Si at 1.65 and 1.66 Å (131° apart), 1 Na at 2.60 Å and 2 K at 2.92 and 3.31 Å", "O5": "2 Si at 1.64 and 1.65 Å (137° apart) and 2 K at 2.84 and 3.03 Å"}, "shortest_distances_of_other_pairs_Å": {"Na–Si": 3.01, "Si–Si": 3.01, "Na–Na": 3.36, "K–K": 3.94}, "lowest_mixture_of_other_formulas": [{"formula": "K4Na2Si6O15", "space_group": "C2/c", "share_of_atoms": 0.75, "formation_energy_eV_per_atom": -2.737, "structure_is_from": "the Materials Project"}, {"formula": "Na2Si2O5", "space_group": "P2_1/c", "share_of_atoms": 0.25, "formation_energy_eV_per_atom": -2.728, "structure_is_from": "the Materials Project"}], "energy_above_that_mixture_meV_per_atom": -7}, "measured": ["Measured at an unlisted temperature: a = 4.852 Å, b = 13.594 Å, c = 7.463 Å and β = 91.20° (Rakic et al., Zeitschrift für Kristallographie 218, 413, 2003; COD 8103803). The relaxed volume is 0.9% smaller. In the measured cell, the relaxed fractional coordinates put every atom within 0.03 Å of its measured place.", "Measured: volume 14.52 Å³/atom (diffraction)."], "structure": {"cell": {"a": 4.842, "b": 13.576, "c": 7.419, "beta": 91.31}, "sites": [["K", "4e", 0.2001, 0.2009, 0.2868], ["Na", "4e", 0.277, 0.5939, 0.9749], ["Si", "4e", 0.1951, 0.0488, 0.7824], ["Si", "4e", 0.2983, 0.6305, 0.5138], ["O", "4e", 0.1297, 0.5694, 0.6683], ["O", "4e", 0.2197, 0.7416, 0.4913], ["O", "4e", 0.2495, 0.0743, 0.5793], ["O", "4e", 0.2518, 0.5695, 0.3213], ["O", "4e", 0.3731, 0.1146, 0.9305]], "relaxed_in": "r²SCAN", "before_relaxation": {"source": "a measured one from the Crystallography Open Database", "space_group": "P2_1/c", "cell": {"a": 4.852, "b": 13.594, "c": 7.463, "beta": 91.2}, "sites": [["K", "4e", 0.2043, 0.2002, 0.2861], ["Na", "4e", 0.2759, 0.5944, 0.9736], ["Si", "4e", 0.1965, 0.0486, 0.784], ["Si", "4e", 0.2978, 0.6301, 0.5142], ["O", "4e", 0.1265, 0.5698, 0.6668], ["O", "4e", 0.2215, 0.7408, 0.4918], ["O", "4e", 0.2504, 0.0738, 0.5824], ["O", "4e", 0.2526, 0.5692, 0.3232], ["O", "4e", 0.3756, 0.1144, 0.9297]]}}, "notes_on_the_results": {"notes": ["Through its 6 O, Na shares edges with 2 Na and 2 Si, and corners with 2 Na (Na–O–Na 157°) and 4 Si. Through its 4 O, Si1 shares edges with 2 Na, and corners with 1 Na and 3 Si (Si–O–Si 131 to 137°). Through its 4 O, Si2 shares corners with 3 Na and 3 Si (Si–O–Si 131 to 137°). That count leaves out K.", "Another structure of this formula, in space group P2_1/c too but with its atoms arranged differently, lies 8 meV per atom above the crystal.", "No moments survive from a start with parallel spins.", "The band gap is direct, at Γ."]}, "run_times": {"relaxation_and_ground_state": ["The learned potential PET-MAD, first guess at the structure, which DFT may not use (36 atoms): 12 s on 4 vCPUs (AMD EPYC).", "r²SCAN single point, 2 runs (36 atoms): 12 s (20 k-points, spin-polarised) and 18 s (80 k-points) on 16 vCPUs (AMD EPYC).", "r²SCAN relaxation (36 atoms, 20 k-points, 5 steps): 13 s on 16 vCPUs (AMD EPYC).", "r²SCAN single point with band energies, 2 runs (36 atoms, 20 k-points): 9 s (bands at 5 k-points) and 17 s (bands at 58 k-points) on 16 vCPUs (AMD EPYC).", "Together these used 19 vCPU-minutes."]}}